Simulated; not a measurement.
{"formula": "NiPt4Ga", "space_group": "Cmmm", "property": "relaxed structure and formation energy", "method": {"name": "r²SCAN", "program": "our DFT code", "known_error": "On magnetic metals in our tests, it missed measured formation enthalpies by 0.08 eV per atom and volumes by 2% on average. Its competing phases and elements may have used any of our builds. Put on one zero, their energies agreed within 0.13 meV per atom in nine of ten, but about one magnetic run in fifty ended in another state."}, "notes": ["A learned potential took the relaxation's first steps, and DFT finished it. No distortion of lower symmetry was looked for, except any that an order of spins or orbitals brings, so the crystal may be unstable against one.", "The values with spin–orbit coupling rest on a further run, with no atom moved and the spins started along c. All the others leave it out. In our tests on six compounds, our DFT code and VASP differed by 0.01 eV per atom on average in the coupling's effect on the formation energy.", "The hull is built from a list of measured and predicted phases of these elements, in the same method. Most of those were relaxed by a learned potential and then loosely by DFT, which in a few left the potential's cell as it was.", "In our tests the cohesive energies of 22 transition metals missed by 0.4 eV per atom on average, and a compound carries its elements' errors in proportion.", "The states at the Fermi level are averaged over about 0.1 eV.", "A label such as Pt1 counts that element's sites, in the structure's order.", "The formation energy is relative to ferromagnetic fcc Ni, fcc Pt and α-Ga.", "Our list of phases has no other structure of this formula, so none was compared.", "r²SCAN can give a metal moments that are too large, or that the real one lacks, and can choose the wrong order."], "structure": {"cell": {"a": 3.931, "b": 11.161, "c": 3.9}, "sites": [["Ni", "2a", 0, 0, 0], ["Pt", "4i", 0, 0.3429, 0], ["Pt", "4j", 0, 0.1562, 0.5], ["Ga", "2c", 0.5, 0, 0.5]], "relaxed_in": "r²SCAN", "before_relaxation": {"source": "a calculated one from the Alexandria database", "space_group": "Cmmm", "cell": {"a": 3.968, "b": 11.272, "c": 3.935}, "sites": [["Ni", "2a", 0, 0, 0], ["Pt", "4i", 0, 0.3414, 0], ["Pt", "4j", 0, 0.1562, 0.5], ["Ga", "2c", 0.5, 0, 0.5]]}}, "values": {"formation_energy_eV_per_atom": -0.362, "energy_above_hull_meV_per_atom": 1, "cohesive_energy_eV_per_atom": 5.4, "band_gap_eV": 0.0, "states_at_fermi_level_per_eV_per_atom": 0.57, "unenhanced_sommerfeld_coefficient_mJ_per_K2_per_mol_of_atoms": 1.34, "density_g_per_cm3": 17.63, "volume_Å3_per_atom": 14.26, "magnetic_order": "ferromagnetic", "kind_of_order_is_decided_in_this_method": true, "net_moment_μB_per_formula_unit": 1.37, "formation_energy_with_spin_orbit_eV_per_atom": -0.336, "band_gap_with_spin_orbit_eV": 0.0, "states_at_fermi_level_with_spin_orbit_per_eV_per_atom": 0.64, "dimensions_of_bonding": 3, "is_polar": false, "nearest_neighbours_Å": {"Ni–Pt": 2.62, "Pt–Ga": 2.62}, "neighbours": {"Ni": "8 Pt (4 at 2.62 and 4 at 2.63 Å) and 4 Ga at 2.77 Å [cuboctahedron]", "Pt1": "2 Ga at 2.62 Å, 2 Ni at 2.63 Å and 8 Pt (4 at 2.77, 2 at 2.85 and 2 at 2.86 Å) [cuboctahedron]", "Pt2": "2 Ni at 2.62 Å, 2 Ga at 2.63 Å and 8 Pt (4 at 2.77, 2 at 2.85 and 2 at 2.87 Å) [cuboctahedron]", "Ga": "8 Pt (4 at 2.62 and 4 at 2.63 Å) and 4 Ni at 2.77 Å [cuboctahedron]"}, "shortest_distances_of_other_pairs_Å": {"Ni–Ni": 3.9, "Ga–Ga": 3.9}, "lowest_mixture_of_other_formulas": [{"formula": "Pt3Ga", "space_group": "P4/mbm", "share_of_atoms": 0.667, "formation_energy_eV_per_atom": -0.48, "structure_is_from": "the Materials Project"}, {"formula": "NiPt", "space_group": "P4/mmm", "share_of_atoms": 0.333, "formation_energy_eV_per_atom": -0.132, "structure_is_from": "the Materials Project"}], "energy_above_that_mixture_meV_per_atom": 1}, "notes_on_the_results": {"notes": ["The relaxed crystal is itself among the listed phases, one from Alexandria."]}, "run_times": {"relaxation_and_ground_state": ["The learned potential PET-OMat, first guess at the structure, which DFT may not use (6 atoms): 9 s on 4 vCPUs (AMD EPYC).", "Our DFT code, r²SCAN single point, 9 runs: from 9 s (6 atoms, 120 k-points, spin-polarised) to 30 s (6 atoms, 972 k-points, spin-polarised) on 4 vCPUs (AMD EPYC), summing to 2.7 min.", "Our DFT code, r²SCAN single point, 5 runs (spin-polarised): from 12 s (12 atoms, 288 k-points, light settings) to 20 s (24 atoms, 100 k-points, light settings) on 16 vCPUs (AMD EPYC), summing to 80 s.", "Our DFT code, r²SCAN relaxation, 3 runs (spin-polarised): from 12 s (6 atoms, 480 k-points, 6 steps) to 21 s (12 atoms, 486 k-points, 4 steps) on 16 vCPUs (AMD EPYC), summing to 50 s.", "Our DFT code, r²SCAN single point with band energies (6 atoms, 972 k-points, bands at 375 k-points, spin-polarised): 16 s on 16 vCPUs (AMD EPYC).", "Our DFT code, r²SCAN single point with density of states (6 atoms, 256 k-points, 2,048-point k-mesh for the density of states, spin-polarised): 15 s on 16 vCPUs (AMD EPYC).", "Our DFT code, r²SCAN+SOC single point with density of states (6 atoms, 256 k-points, 2,048-point k-mesh for the density of states): 35 s on 16 vCPUs (AMD EPYC).", "Together these used 64 vCPU-minutes."]}}